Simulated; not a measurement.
{"formula": "Ba2BiFeS5", "space_group": "Pnma", "property": "relaxed structure and ground state", "method": {"name": "BLYP", "program": "dft", "in_general": "The crystal is relaxed with density functional theory in a plane-wave PAW code, using BLYP, a GGA functional, with spin. DFT starts from a learned potential's guess (PET-MAD or PET-OMat) where that lies near the starting structure, and from the starting structure too where the guess goes far. A few collinear magnetic orders are tried wherever a moment survives, and the relaxation keeps the starting symmetry unless such an order lowers it. All this is at 0 K, for perfectly ordered crystals, without zero-point energy, spin–orbit coupling, a Hubbard U or long-range dispersion forces.", "caveats": ["Spin–orbit coupling, which is left out, may narrow or close this gap. In our tests on 266 insulators with bismuth, pooled over methods from PBE and r²SCAN to hybrids and G₀W₀, it took 0.45 eV off the gap in the median, and up to 1.7."]}, "values": {"volume_Å3_per_atom": 29.56, "density_g_per_cm3": 4.37, "formation_energy_eV_per_atom": -1.261, "band_gap_eV": 0.77, "least_direct_gap_eV": 0.77, "magnetic_order": "antiferromagnetic", "net_spin_moment_μB_per_formula_unit": 0.0, "largest_atomic_spin_moment_μB": 3.3}, "structure": {"cell": {"a": 12.536, "b": 9.04, "c": 9.392}, "sites": [["Ba", "8d", 0.1754, 0.0057, 0.1213], ["Bi", "4c", 0.4812, 0.25, 0.9771], ["Fe", "4c", 0.4029, 0.25, 0.3231], ["S", "4c", 0.0039, 0.25, 0.9819], ["S", "4c", 0.228, 0.25, 0.3809], ["S", "4c", 0.2895, 0.25, 0.8735], ["S", "8d", 0.0589, 0.5456, 0.6814]], "relaxed_in": "BLYP", "starting_structure": "a measured one from the Crystallography Open Database", "before_relaxation": {"space_group": "Pnma", "cell": {"a": 12.121, "b": 8.913, "c": 8.837}, "sites": [["Ba", "8d", 0.1774, 0.0089, 0.1166], ["Bi", "4c", 0.4827, 0.25, 0.9673], ["Fe", "4c", 0.4052, 0.25, 0.3279], ["S", "4c", 0.0054, 0.25, 0.963], ["S", "4c", 0.2249, 0.25, 0.3835], ["S", "4c", 0.2854, 0.25, 0.8737], ["S", "8d", 0.0552, 0.5457, 0.6815]]}}, "measured": ["Measured at an unlisted temperature: a = 12.121 Å, b = 8.913 Å and c = 8.837 Å (Geng et al., Inorganic Chemistry, 2011; COD 4324723). The relaxed volume is 11.5% larger. In the measured cell, the relaxed fractional coordinates put every atom within 0.17 Å of its measured place."], "notes_on_the_results": {"notes": ["Relaxed Ba₂BiFeS₅: space group Pnma, 36 atoms in the primitive cell, 29.56 Å³ per atom, 4.37 g/cm³", "Neighbours: Ba has 8 S at 3.34 to 3.51 Å. Bi has 6 S (3 at 2.59 to 2.71 and 3 at 3.21 to 3.37 Å). Fe has 4 S (1 at 2.23, 1 at 2.26 and 2 at 2.33 Å) [FeS₄ tetrahedron]. S1 has 1 Fe at 2.23 Å and 4 Ba (2 at 3.35 and 2 at 3.37 Å). S2 has 1 Fe at 2.26 Å, 4 Ba (2 at 3.36 and 2 at 3.45 Å) and 1 Bi at 3.37 Å. S3 has 1 Bi at 2.59 Å and 4 Ba (2 at 3.34 and 2 at 3.51 Å). S4 has 1 Fe at 2.33 Å, 2 Bi at 2.71 and 3.21 Å and 2 Ba at 3.40 and 3.49 Å. The shortest Bi–Fe distance is 3.40 Å and Ba–Fe 3.76 Å.", "Formation energy: −1.261 eV per atom, from bcc Ba (space group Im-3m), rhombohedral Bi (space group R-3m), ferromagnetic bcc Fe (space group Im-3m) and orthorhombic S₈ (space group Fddd).", "Magnetism: antiferromagnetic, with no net moment. Spins are opposed in all of the Fe–Fe pairs at 6.12 Å and in half at 6.42 Å. The moments within atomic spheres, whose radii are about 0.4 of each atom's shortest bond and so grow with it, are Fe ±3.30, S1 ±0.20, S2 ±0.17, S4 ±0.15 μB. With these spins parallel, the net moment is 5.00 μB per formula unit, which counts the spin outside the spheres too.", "This is the lowest state found from ten collinear starts. On the structure relaxed from parallel spins, rougher runs with fewer k-points give the states these energies in meV per Fe, by the share of Fe–Fe pairs that are opposed: this order (all at 6.12 Å and half at 6.42 Å), −14.6; half at 6.12 Å and half at 6.42 Å, −13.7; all at 6.12 Å and none at 6.42 Å, −10.8; half at 6.12 Å and all at 6.42 Å, −10.0; parallel, 0. With the full k-points, and relaxed only where that promised a gain, this state lies 14.0 meV per Fe below parallel spins. Relaxing this order promised next to no gain, so its structure is the one to which the parallel start relaxed. The list leaves out further states, from −9.1 up.", "Band gap (BLYP): 0.77 eV, direct. That is in the zone of the magnetic cell, which is twice as large as the crystal's primitive cell and folds its bands. Spin–orbit coupling, which is left out, may narrow or close this gap. In our tests on 266 insulators with bismuth, pooled over methods from PBE and r²SCAN to hybrids and G₀W₀, it took 0.45 eV off the gap in the median, and up to 1.7."]}, "run_times": {"this_calculation": ["The learned potential PET-OMat, first guess at the structure, which DFT may not use (36 atoms): 11 s on 4 vCPUs (AMD EPYC).", "BLYP single point, 3 runs (36 atoms): from 46 s (18 k-points, light settings) to 2.4 min (18 k-points, spin-polarised) on 4 vCPUs (Intel Xeon), summing to 4.5 min.", "BLYP single point, 14 runs (spin-polarised): from 10 s (36 atoms, 18 k-points, light settings) to 61 s (72 atoms, 16 k-points) on 16 vCPUs, summing to 7.6 min.", "BLYP relaxation (36 atoms, 24 k-points, spin-polarised, 7 steps): 79 s on 16 vCPUs (AMD EPYC).", "BLYP single point with band energies, 2 runs (72 atoms, 16 k-points, spin-polarised): 3.8 min (bands at 11 k-points) and 6.0 min (bands at 56 k-points) on 16 vCPUs.", "Together these used 5.3 vCPU-hours."]}}